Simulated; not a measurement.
{"formula": "C8H7KS2", "space_group": "P2_1/c", "property": "electric field gradients and quadrupole couplings", "method": {"name": "r²SCAN+rVV10", "program": "dft", "known_error": "In our tests on 74 crystals, 83 quadrupole couplings of various elements lay typically 10% from the measured ones, and within 25% four times in five, though small ones can be far off."}, "notes": ["The gradients are for atoms at rest. Vzz is the tensor's principal value of largest size. A coupling is the size of eQVzz/h, for the isotope's tabulated quadrupole moment Q (Stone, IAEA, INDC(NDS)-0833, 2021). A site's number counts its element's sites in the structure's order.", "Our tests had no ²H. Where water or a CH₃, NH₃ or NH₄ group turns, a measured coupling is an average, and can be far smaller.", "The remaining notes are on the crystal's structure and ground state.", "The gap in r²SCAN+rVV10 is typically 20 to 30% too narrow, by our tests."], "caution": "Some of these results are doubtful; see the notes after them.", "structure": {"cell": {"a": 11.202, "b": 6.47, "c": 12.502, "beta": 97.04}, "sites": [["K", "4e", 0.0411, 0.1868, 0.3978], ["C", "4e", 0.1712, 0.6809, 0.4263], ["C", "4e", 0.2244, 0.0747, 0.7883], ["C", "4e", 0.2476, 0.513, 0.3913], ["C", "4e", 0.2883, 0.2446, 0.7591], ["C", "4e", 0.3421, 0.0711, 0.962], ["C", "4e", 0.3789, 0.1666, 0.3314], ["C", "4e", 0.4057, 0.2411, 0.9326], ["C", "4e", 0.4455, -0.0208, 0.302], ["H", "4e", 0.1548, 0.491, 0.2308], ["H", "4e", 0.268, 0.1916, 0.1786], ["H", "4e", 0.3633, 0.0016, 0.0409], ["H", "4e", 0.4064, 0.6604, 0.8332], ["H", "4e", 0.4414, -0.039, 0.215], ["H", "4e", 0.478, 0.1957, 0.4888], ["H", "4e", 0.4602, 0.4863, 0.1635], ["S", "4e", 0.0252, 0.6937, 0.3665], ["S", "4e", 0.2276, 0.6565, 0.0251]], "relaxed_in": "r²SCAN+rVV10", "starting_structure": "a measured one from the Crystallography Open Database"}, "values": {"sites": {"K": {"Vzz_1e21_V_per_m2": 0.79, "asymmetry": 0.64, "Vzz_axis": "at 34° to the line to its nearest atom, an H", "isotope": "39K", "quadrupole_coupling_size_MHz": 1.16, "highest_NQR_line_MHz": 0.616}, "C1": {"Vzz_1e21_V_per_m2": 3.75, "asymmetry": 0.27}, "C2": {"Vzz_1e21_V_per_m2": 3.13, "asymmetry": 0.15}, "C3": {"Vzz_1e21_V_per_m2": 2.22, "asymmetry": 0.6}, "C4": {"Vzz_1e21_V_per_m2": 2.71, "asymmetry": 0.18}, "C5": {"Vzz_1e21_V_per_m2": 3.29, "asymmetry": 0.16}, "C6": {"Vzz_1e21_V_per_m2": 3.55, "asymmetry": 0.18}, "C7": {"Vzz_1e21_V_per_m2": 2.87, "asymmetry": 0.09}, "C8": {"Vzz_1e21_V_per_m2": 0.71, "asymmetry": 0.44}, "H1": {"Vzz_1e21_V_per_m2": 2.95, "asymmetry": 0.05, "isotope": "2H", "quadrupole_coupling_size_MHz": 0.204, "highest_NQR_line_MHz": 0.155}, "H2": {"Vzz_1e21_V_per_m2": 2.85, "asymmetry": 0.07, "isotope": "2H", "quadrupole_coupling_size_MHz": 0.197, "highest_NQR_line_MHz": 0.151}, "H3": {"Vzz_1e21_V_per_m2": 2.87, "asymmetry": 0.04, "isotope": "2H", "quadrupole_coupling_size_MHz": 0.198, "highest_NQR_line_MHz": 0.151}, "H4": {"Vzz_1e21_V_per_m2": 2.74, "asymmetry": 0.02, "isotope": "2H", "quadrupole_coupling_size_MHz": 0.189, "highest_NQR_line_MHz": 0.143}, "H5": {"Vzz_1e21_V_per_m2": 2.83, "asymmetry": 0.04, "isotope": "2H", "quadrupole_coupling_size_MHz": 0.196, "highest_NQR_line_MHz": 0.149}, "H6": {"Vzz_1e21_V_per_m2": 2.85, "asymmetry": 0.07, "isotope": "2H", "quadrupole_coupling_size_MHz": 0.197, "highest_NQR_line_MHz": 0.151}, "H7": {"Vzz_1e21_V_per_m2": 2.77, "asymmetry": 0.03, "isotope": "2H", "quadrupole_coupling_size_MHz": 0.191, "highest_NQR_line_MHz": 0.145}, "S1": {"Vzz_1e21_V_per_m2": -18.1, "asymmetry": 0.95, "isotope": "33S", "quadrupole_coupling_size_MHz": 30.4, "highest_NQR_line_MHz": 17.4}, "S2": {"Vzz_1e21_V_per_m2": -19.9, "asymmetry": 0.63, "isotope": "33S", "quadrupole_coupling_size_MHz": 33.3, "highest_NQR_line_MHz": 17.7}}}, "ground_state": {"method": "r²SCAN+rVV10", "program": "dft", "energy_above_hull_meV_per_atom": 136, "magnetic_order": "none"}, "notes_on_the_results": {"notes": ["Where the asymmetry is near 1, Vzz's sign and axis say little.", "The remaining notes are on the crystal's structure and ground state.", "Its volume ends 7% smaller than in the measured structure from which it began. The calculation leaves out thermal and zero-point expansion."]}, "run_times": {"this_property": ["r²SCAN+rVV10 single point with electric field gradients (72 atoms, 48 k-points): 26 s on 16 vCPUs (AMD EPYC)."]}}